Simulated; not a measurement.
{"series": "Displacing an atom X, bonded to 4 A, in crystals AX of the wurtzite structure, with the kick's direction fixed (random direction 5, along [−0.79 −0.21 1 −0.34], 40° from pointing at a bonded neighbour)", "what_changes": "the crystal", "about": "These values are gathered from the members' own records, and the series may have further members that aren't given here. A pair of members is compared in the methods that have both. The methods disagree on it if two put it in opposite orders, each by more than any stated margin, and it's otherwise too close to tell if one is within that margin. Signs are counted likewise. A percentage is null where the mean size is within the margin. Agreement between methods doesn't show that they're right.", "quantities": [{"quantity": "the threshold displacement energy for any lasting damage, in eV", "methods_and_checks": ["Molecular dynamics in r²SCAN, in VASP, from rest, in cells of about 140 to 200 atoms. The damage may be among any of the crystal's elements, and not only the struck one. In tetrahedral semiconductors this method passed its check against measurements. It sets r²SCAN's least threshold for a vacancy and an interstitial, over 10 to 16 directions, against one study's least threshold for each atom, as measured by irradiation with electrons: Si in Si, 10.4 against 12.9 eV (−19%, Loferski and Rappaport, Phys. Rev. 111, 432 (1958)); Ge in Ge, 9.52 against 14.5 eV (−34%, Loferski and Rappaport, Phys. Rev. 111, 432 (1958)); C in diamond, 31.1 against 35 eV (−11%, Phys. Rev. B 14, 3690 (1976)); C in SiC (3C), 18 against 21 eV (−14%, Limoge, C. R. Physique 9, 370 (2008)); As in GaAs, 10.4 against 10 eV (+4%, Barry et al., IEEE Trans. Nucl. Sci. 37, 1726 (1990)); P in InP, 10.4 against 8 eV (+30%, Massarani and Bourgoin, Phys. Rev. B 34, 2470 (1986)); Ga in GaN, 23.7 against 19 eV (+25%, IEEE Trans. Nucl. Sci. (2002)). The median error is 19%, against a pass mark of 25%. Of the 13 pairs whose measured values differ by a factor of 1.5 or more, 11 are in the right order, against a mark of 80%, and the error in their log ratios is 32% of those ratios' size, against a mark of 50%. Our rule for an empty site was changed after InP's first results had been seen. That is 7 of the 14 atoms that were planned, and the rest were left out for their cost and their little use in chips. Indium in InP wasn't among them, as its two measurements disagree (3 to 4 eV, and 6.7), but our 10.4 eV is at least 55% over both, and with 6.7 the pairs' order would just miss its mark. Our damage may be among any element and has to last only a picosecond or less, whereas a measurement is put down to one element, and sees only defects that last far longer."], "members": [{"member": "N in AlN", "r²SCAN": 28.4}, {"member": "N in GaN", "r²SCAN": 41.0}]}, {"quantity": "the threshold displacement energy for a vacancy and an interstitial, in eV", "methods_and_checks": ["Molecular dynamics in r²SCAN, in VASP, from rest, in cells of about 140 to 200 atoms. The damage may be among any of the crystal's elements, and not only the struck one. In tetrahedral semiconductors this method passed its check against measurements. It sets r²SCAN's least threshold for a vacancy and an interstitial, over 10 to 16 directions, against one study's least threshold for each atom, as measured by irradiation with electrons: Si in Si, 10.4 against 12.9 eV (−19%, Loferski and Rappaport, Phys. Rev. 111, 432 (1958)); Ge in Ge, 9.52 against 14.5 eV (−34%, Loferski and Rappaport, Phys. Rev. 111, 432 (1958)); C in diamond, 31.1 against 35 eV (−11%, Phys. Rev. B 14, 3690 (1976)); C in SiC (3C), 18 against 21 eV (−14%, Limoge, C. R. Physique 9, 370 (2008)); As in GaAs, 10.4 against 10 eV (+4%, Barry et al., IEEE Trans. Nucl. Sci. 37, 1726 (1990)); P in InP, 10.4 against 8 eV (+30%, Massarani and Bourgoin, Phys. Rev. B 34, 2470 (1986)); Ga in GaN, 23.7 against 19 eV (+25%, IEEE Trans. Nucl. Sci. (2002)). The median error is 19%, against a pass mark of 25%. Of the 13 pairs whose measured values differ by a factor of 1.5 or more, 11 are in the right order, against a mark of 80%, and the error in their log ratios is 32% of those ratios' size, against a mark of 50%. Our rule for an empty site was changed after InP's first results had been seen. That is 7 of the 14 atoms that were planned, and the rest were left out for their cost and their little use in chips. Indium in InP wasn't among them, as its two measurements disagree (3 to 4 eV, and 6.7), but our 10.4 eV is at least 55% over both, and with 6.7 the pairs' order would just miss its mark. Our damage may be among any element and has to last only a picosecond or less, whereas a measurement is put down to one element, and sees only defects that last far longer."], "members": [{"member": "N in AlN", "r²SCAN": 28.4}, {"member": "N in GaN", "r²SCAN": 41.0}]}, {"quantity": "the energy stored in the relaxed damage that the weakest damaging kick leaves, in eV", "methods_and_checks": ["Single points in VASP, without spin, on the damage that r²SCAN's molecular dynamics left, relaxed in r²SCAN. The members' damage may be of different kinds. These energies haven't been checked against measurements."], "members": [{"member": "N in AlN", "r²SCAN": 9.41, "PBEsol": 8.62, "RPBE": 8.95, "HSE06": 9.14}, {"member": "N in GaN", "r²SCAN": 8.05, "PBEsol": 7.27, "RPBE": 7.57, "HSE06": 7.91}], "agreement": {"margin": 0.2, "all methods": {"on_each_member's_sign": {"agree": 2, "disagree": 0}, "on_each_pair's_order": {"agree": 1, "disagree": 0}}, "PBEsol against r²SCAN": {"on_each_member's_sign": {"agree": 2, "disagree": 0}, "on_each_pair's_order": {"agree": 1, "disagree": 0}, "mean_difference": -0.785, "mean_absolute_difference_as_percent_of_the_mean_size": 9.0, "mean_absolute_difference_in_changes_between_members_as_percent_of_their_mean_size": 0.7}, "RPBE against r²SCAN": {"on_each_member's_sign": {"agree": 2, "disagree": 0}, "on_each_pair's_order": {"agree": 1, "disagree": 0}, "mean_difference": -0.47, "mean_absolute_difference_as_percent_of_the_mean_size": 5.4, "mean_absolute_difference_in_changes_between_members_as_percent_of_their_mean_size": 1.5}, "HSE06 against r²SCAN": {"on_each_member's_sign": {"agree": 2, "disagree": 0}, "on_each_pair's_order": {"agree": 1, "disagree": 0}, "mean_difference": -0.205, "mean_absolute_difference_as_percent_of_the_mean_size": 2.3, "mean_absolute_difference_in_changes_between_members_as_percent_of_their_mean_size": 9.6}}}]}